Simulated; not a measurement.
{"series": "Loss of OH2 from MBr3(OH2) as a neutral molecule, in the gas", "what_changes": "the central atom, M", "about": "These values are gathered from the members' own records, and the series may have further members that aren't given here. A pair of members is compared in the methods that have both. The methods disagree on it if two put it in opposite orders, each by more than any stated margin, and it's otherwise too close to tell if one is within that margin. Signs are counted likewise. A percentage is null where the mean size is within the margin. Agreement between methods doesn't show that they're right.", "quantities": [{"quantity": "the reaction's enthalpy at 298 K, in kJ/mol", "methods_and_checks": ["Single points, in Gaussian bases, on PBE0-D3(BJ) structures, with shared vibrational and spin–orbit terms. CCSD(T) is in a triple-zeta basis, with MP2's correction to quadruple zeta. A member may never have been made. The check that follows covers only the members that are marked as within it. On 25 measured binding enthalpies of neutral ligands (mostly CO on transition metals, and amines and ethers on group 13), ωB97M-V is off by a mean of 13 kJ/mol (12%), and misses the marks that were set beforehand."], "members": [{"member": "BBr3(OH2)", "note": "It's within the check.", "ωB97M-V": 32.6, "PBE0-D3(BJ)": 31.5, "r²SCAN-D4": 27.5, "ωB97M(2)": 29.7, "CCSD(T)": 27.0}, {"member": "AlBr3(OH2)", "note": "It's within the check.", "ωB97M-V": 106.4, "PBE0-D3(BJ)": 104.6, "r²SCAN-D4": 106.8, "ωB97M(2)": 104.6, "CCSD(T)": 104.4}, {"member": "GaBr3(OH2)", "note": "It's within the check.", "ωB97M-V": 72.0, "PBE0-D3(BJ)": 69.1, "r²SCAN-D4": 73.2, "ωB97M(2)": 71.8, "CCSD(T)": 70.3}, {"member": "InBr3(OH2)", "note": "It's within the check.", "ωB97M-V": 72.8, "PBE0-D3(BJ)": 68.2, "r²SCAN-D4": 73.5, "ωB97M(2)": 72.4, "CCSD(T)": 70.0}], "agreement": {"margin": 4.0, "all methods": {"on_each_member's_sign": {"agree": 4, "disagree": 0}, "on_each_pair's_order": {"agree": 5, "disagree": 0, "too_close_to_tell": 1}}, "PBE0-D3(BJ) against ωB97M-V": {"on_each_member's_sign": {"agree": 4, "disagree": 0}, "on_each_pair's_order": {"agree": 5, "disagree": 0, "too_close_to_tell": 1}, "mean_difference": -2.6, "mean_absolute_difference_as_percent_of_the_mean_size": 3.7, "mean_absolute_difference_in_changes_between_members_as_percent_of_their_mean_size": 5.2}, "r²SCAN-D4 against ωB97M-V": {"on_each_member's_sign": {"agree": 4, "disagree": 0}, "on_each_pair's_order": {"agree": 5, "disagree": 0, "too_close_to_tell": 1}, "mean_difference": -0.7, "mean_absolute_difference_as_percent_of_the_mean_size": 2.6, "mean_absolute_difference_in_changes_between_members_as_percent_of_their_mean_size": 8.6}, "ωB97M(2) against ωB97M-V": {"on_each_member's_sign": {"agree": 4, "disagree": 0}, "on_each_pair's_order": {"agree": 5, "disagree": 0, "too_close_to_tell": 1}, "mean_difference": -1.33, "mean_absolute_difference_as_percent_of_the_mean_size": 1.9, "mean_absolute_difference_in_changes_between_members_as_percent_of_their_mean_size": 4.3}, "CCSD(T) against ωB97M-V": {"on_each_member's_sign": {"agree": 4, "disagree": 0}, "on_each_pair's_order": {"agree": 5, "disagree": 0, "too_close_to_tell": 1}, "mean_difference": -3.03, "mean_absolute_difference_as_percent_of_the_mean_size": 4.3, "mean_absolute_difference_in_changes_between_members_as_percent_of_their_mean_size": 5.6}}}, {"quantity": "the length of the bond that breaks, in Å", "methods_and_checks": ["Relaxed in PBE0-D3(BJ), in the DFT code. On 33 measured gas-phase bond lengths, PBE0-D3(BJ) is off by a mean of 0.009 Å (0.5%), and passes the marks that were set beforehand."], "members": [{"member": "BBr3(OH2)", "PBE0-D3(BJ)": 1.629}, {"member": "AlBr3(OH2)", "PBE0-D3(BJ)": 1.951}, {"member": "GaBr3(OH2)", "PBE0-D3(BJ)": 2.095}, {"member": "InBr3(OH2)", "PBE0-D3(BJ)": 2.314}]}]}